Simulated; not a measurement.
{"formula": "Ta2O5", "space_group": "Pmma", "property": "Seebeck coefficient against doping and temperature", "of": {"carriers": "electrons"}, "method": {"name": "Boltzmann equation at a constant relaxation time, on r²SCAN's bands with spin–orbit coupling", "program": "The DFT code and BoltzTraP2 26.3.1", "known_error": "In our only tests with gaps over 1 eV in r²SCAN, on three oxides and TiCoSb, whose gaps reach 2.2 eV, it fell short of all 14 measured coefficients, typically by a third."}, "notes": ["BoltzTraP2 interpolated the bands from 265 k-points that symmetry leaves distinct, and misses further points near the edges by about 1 meV.", "Each mass is that of one parabolic band with as many electrons and the same conductivity or Seebeck coefficient.", "The values without an axis are for grains of all orientations side by side.", "While one sign of carrier conducts, the coefficient depends on how the relaxation time changes with energy, and not on its length. The second set of values has scattering in proportion to the density of states, which in doped crystals missed measurements by more, nearly always falling short, and sometimes had the wrong sign.", "Doping only moves the Fermi level in the static crystal's bands, which is crude at 10²¹ per cm³. Phonon drag and polarons are left out, and whether the crystal can be so doped or so heated isn't calculated.", "The remaining notes are on the crystal's structure and ground state.", "The gap in r²SCAN is typically 20 to 30% too narrow, by our tests."], "caution": "The crystal's structure or ground state is in some doubt; see the notes after the results.", "values": {"net_doping_per_cm3": [1e+18, 1e+19, 1e+20, 1e+21], "seebeck_coefficient_microvolt_per_K": {"300 K": [-475, -280, -112, -47], "600 K": [-574, -378, -194, -84], "900 K": [-644, -447, -258, -116]}, "seebeck_coefficient_with_scattering_by_density_of_states_microvolt_per_K": {"300 K": [-423, -231, -74, -14], "600 K": [-511, -314, -130, -25], "900 K": [-564, -367, -176, -47]}, "seebeck_coefficient_by_axis_microvolt_per_K": {"a": {"300 K": [-472, -277, -107, -27], "600 K": [-562, -365, -178, -50], "900 K": [-618, -420, -229, -82]}, "b": {"300 K": [-476, -281, -113, -52], "600 K": [-579, -382, -200, -91], "900 K": [-653, -455, -267, -122]}, "c": {"300 K": [-475, -280, -108, -20], "600 K": [-556, -358, -168, -49], "900 K": [-607, -409, -217, -84]}}, "conductivity_over_relaxation_time_1e18_per_ohm_m_s": {"300 K": [0.046, 0.46, 4.4, 35], "600 K": [0.043, 0.43, 4.2, 34], "900 K": [0.04, 0.4, 3.9, 33]}, "conductivity_over_relaxation_time_by_axis_1e18_per_ohm_m_s": {"a": {"300 K": [0.021, 0.21, 2.0, 11], "600 K": [0.019, 0.19, 1.8, 10], "900 K": [0.016, 0.16, 1.5, 9.4]}, "b": {"300 K": [0.1, 1.0, 10, 88], "600 K": [0.099, 0.98, 9.6, 86], "900 K": [0.094, 0.93, 9.2, 84]}, "c": {"300 K": [0.014, 0.14, 1.4, 4.9], "600 K": [0.013, 0.13, 1.2, 5.3], "900 K": [0.01, 0.1, 0.95, 5.2]}}, "fermi_level_above_the_conduction_band_bottom_eV": {"300 K": [-0.08, -0.01, 0.08, 0.31], "600 K": [-0.21, -0.09, 0.05, 0.3], "900 K": [-0.38, -0.2, 0.0, 0.28]}, "conductivity_mass_in_electron_masses": {"300 K": [0.61, 0.61, 0.63, 0.81], "600 K": [0.65, 0.65, 0.67, 0.83], "900 K": [0.71, 0.71, 0.73, 0.86]}, "seebeck_mass_in_electron_masses": {"300 K": [0.87, 0.87, 0.89, 1.6], "600 K": [0.94, 0.94, 0.98, 1.5], "900 K": [1.1, 1.1, 1.1, 1.4]}, "highest_power_factor_over_relaxation_time_1e10_W_per_m_K2_s": {"300 K": 7.8, "600 K": 24, "900 K": 44}, "doping_at_that_power_factor_per_cm3": {"300 K": 1e+21, "600 K": 1e+21, "900 K": 1e+21}, "seebeck_coefficient_at_that_power_factor_microvolt_per_K": {"300 K": -47, "600 K": -84, "900 K": -116}, "with_a_coefficient_of_at_least_100_microvolt_per_K": {"highest_power_factor_over_relaxation_time_1e10_W_per_m_K2_s": {"300 K": 5.6, "600 K": 23}, "doping_at_that_power_factor_per_cm3": {"300 K": 8e+19, "600 K": 6e+20}, "seebeck_coefficient_at_that_power_factor_microvolt_per_K": {"300 K": -128, "600 K": -100}}, "gap_of_these_bands_eV": 2.49}, "structure": {"cell": {"a": 7.337, "b": 3.841, "c": 6.178}, "sites": [["Ta", "2a", 0, 0, 0], ["Ta", "2e", 0.25, 0, 0.4677], ["O", "2b", 0, 0.5, 0], ["O", "2e", 0.25, 0, 0.1238], ["O", "2f", 0.25, 0.5, 0.4335], ["O", "4i", 0.0644, 0, 0.6871]], "relaxed_in": "r²SCAN", "starting_structure": "a calculated one from the Materials Project"}, "ground_state": {"method": "r²SCAN", "program": "dft", "energy_above_hull_meV_per_atom": 43, "magnetic_order": "none"}, "notes_on_the_results": {"notes": ["The bands have a gap of 2.49 eV, against a gap of 2.51 eV without spin–orbit coupling.", "Within 0.3 eV of their bottom, the conduction bands have minima at Γ (one valley) and at the zone-boundary point k = (0.5, 0, 0.5) (one valley, 0.29 eV higher). Here k is in the reciprocal axes of the conventional cell. Valleys with a barrier of under 15 meV between them count as one.", "The highest power factor is sought among the dopings of 10¹⁷ to 10²¹ per cm³ that give the coefficient the carriers' own sign, and leave the Fermi level within 0.5 eV of the gap. At 300, 600 and 900 K it is still rising at one of those limits. At 300 and 600 K its coefficient is under 100 μV/K in size, so the carriers' own conduction of heat would leave a poor thermoelectric.", "The remaining notes are on the crystal's structure and ground state.", "The crystal lies 43 meV per atom above another structure of this formula, one built by analogy with a form of Nb₂O₅, in space group C2/c.", "Another structure of this formula, one from the Materials Project in space group C2/m, lies 29 meV per atom below the crystal."]}, "run_times": {"this_property": ["r²SCAN+SOC single point with band energies, 3 runs (14 atoms, 48 k-points): from 16 s (bands at 52 k-points) to 23 s (bands at 161 k-points) on 16 vCPUs (AMD EPYC), summing to 59 s.", "BoltzTraP2, band interpolation and Boltzmann transport (14 atoms, 12 bands, 265 irreducible k-points): 5 s on 4 vCPUs (AMD EPYC).", "BoltzTraP2, band interpolation and search for valleys (14 atoms, 12 bands, 265 irreducible k-points): 3 s on 4 vCPUs (AMD EPYC).", "Together these used 16 vCPU-minutes."]}}